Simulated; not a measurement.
{"formula": "Pb2O3", "space_group": "Pnma", "property": "orbital make-up of the electronic states", "method": {"name": "r²SCAN, with Löwdin's projections of the states", "program": "our DFT code", "known_error": "In our tests on 61 crystals, our DFT code and VASP agreed within 0.05 eV on a centre and 1 point on a share nine times in ten, but another choice of orbitals often changes a share by 10 to 60% of itself, and typically moves a centre by 0.1 eV, or by 0.3 for an early metal's d and 0.7 for a metal's p."}, "notes": ["Our DFT code projects the states on free atoms' orbitals, made orthogonal by Löwdin's method, and our own script averages over energy, so counts and shares are approximate.", "A shell's centre is the mean energy of the middle 80% of its filled states, over all its element's atoms, and its marks are the means around their 10% and 90% points. Its count includes its share of the bonds, so a formally empty shell has one too.", "What a shell has below the lowest energy that is counted, as in the 2s bands of N, O and F, is left out, so its count can be short.", "Energies are from the valence-band top, and states are counted down to −12 eV, or −17 for Pb 6s. A shell may have gaps between its marks, so its centre is a mean and needn't be a level. Weight in a distant band can pull a mark far out, and the centre too.", "The shares of the highest filled and the lowest empty state are means over any states that are degenerate with them. Those within 0.3 eV can differ, since a flatter band nearby can outweigh that state.", "The rest of the states lies in shells that aren't named, such as most elements' outer s, or in no orbital, as between the atoms.", "These states are calculated without spin–orbit coupling, which would split Pb 6p."], "caution": "The crystal's structure or ground state is in some doubt; see the notes after the results.", "structure": {"cell": {"a": 6.019, "b": 8.48, "c": 5.877}, "sites": [["Pb", "4a", 0, 0, 0], ["Pb", "4c", 0.0369, 0.25, 0.4972], ["O", "4c", 0.4715, 0.25, 0.5945], ["O", "8d", 0.1974, 0.5427, 0.6909]], "relaxed_in": "r²SCAN", "starting_structure": "a calculated one from the Open Quantum Materials Database"}, "values": {"filled_shells": {"Pb 6s": {"electrons_per_atom": 1.4, "centre_eV": -6.28, "lower_mark_eV": -8.2, "upper_mark_eV": -0.6}, "Pb 6p": {"electrons_per_atom": 0.9, "centre_eV": -3.46, "lower_mark_eV": -5.7, "upper_mark_eV": -1.9}, "O 2p": {"electrons_per_atom": 4.9, "centre_eV": -2.39, "lower_mark_eV": -5.6, "upper_mark_eV": -0.8}}, "shares_within_0.3_eV_of_the_valence_band_top_percent": {"O 2p": 73, "Pb 6s": 23, "Pb 6p": 2, "the rest": 2}, "shares_within_0.3_eV_of_the_conduction_band_bottom_percent": {"O 2p": 54, "Pb 6s": 35, "Pb 6p": 5, "the rest": 6}, "shares_of_the_highest_filled_state_percent": {"O 2p": 76, "Pb 6s": 22, "Pb 6p": 1, "the rest": 2}, "shares_of_the_lowest_empty_state_percent": {"O 2p": 62, "Pb 6s": 32, "Pb 6p": 3, "the rest": 3}}, "ground_state": {"method": "r²SCAN", "program": "our DFT code", "energy_above_hull_meV_per_atom": 59, "magnetic_order": "none"}, "notes_on_the_results": {"notes": ["The remaining notes are on the crystal's structure and ground state.", "Another structure of this formula, one from the Materials Project in space group P2_1/c, lies 50 meV per atom below the crystal.", "At its size, the gap in r²SCAN is typically 20 to 40% too narrow, by our tests, and can be under half the real one."]}, "run_times": {"this_property": ["Our DFT code, r²SCAN single point with density of states (20 atoms, 100 k-points, 630-point k-mesh for the density of states): 42 s on 16 vCPUs (AMD EPYC)."]}}